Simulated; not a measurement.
{"formula": "Sc2Ir", "space_group": "Fd-3m", "property": "shifts of the vibrations at Γ with pressure", "method": {"name": "harmonic modes at Γ, from force constants by perturbation theory in r²SCAN, in cells with 2% less and more volume, with the shape and atoms relaxed", "program": "The DFT code, with our own scripts for the modes and their slopes", "known_error": "In our only test on a metal, Sb, the slope was nearly twice the measured one, while in 14 insulators without moments, half of 62 measured slopes, all under 10 cm⁻¹ per GPa, were met within 0.4."}, "notes": ["A Grüneisen parameter is −d ln ν/d ln V, and a slope is that times the frequency over the bulk modulus, both at zero pressure and 0 K.", "Under 50 cm⁻¹ neither a Grüneisen parameter nor a slope counts as a value, since a small error in the forces can change them much.", "In our tests, two codes' Grüneisen parameters differed by up to 0.15 for lines above 170 cm⁻¹, and mostly by up to 0.4 for those from 90 to 150, and none under 90 was compared. For a line near 90 cm⁻¹ that pressure softens fast, they were −5.9 and −4.4.", "In our tests on 20 non-magnetic metals in r²SCAN, 1.5 times the k-points along each axis changed the highest line's Grüneisen parameter by 3% or less in 18, and by 10 and 14% in the other two.", "The k-points can move a metal's low modes far: in our tests a denser mesh raised one by half in one metal, and made a large imaginary one real in another.", "The values leave out spin–orbit coupling.", "The remaining notes are on the crystal's structure and ground state.", "A real form can lie above another if it is made at high pressure or temperature. DFT can also misrank two forms, as r²SCAN puts rutile above anatase, and hcp Co above bcc."], "caution": "Some of these results are doubtful; see the notes after them.", "structure": {"origin_choice": 2, "cell": {"a": 12.273}, "sites": [["Sc", "16c", 0, 0, 0], ["Sc", "48f", 0.4367, 0.125, 0.125], ["Ir", "32e", 0.2156, 0.2156, 0.2156]], "relaxed_in": "r²SCAN", "starting_structure": "a calculated one from the Materials Project"}, "values": {"highest_mode_slope_cm-1_per_GPa": 3.1, "highest_mode_gruneisen_parameter": 1.3, "least_gruneisen_parameter_of_modes_from_50_cm-1": 0.6, "modes": [{"frequency_cm-1": 43, "symmetry": "T1u", "allowed_in": "infrared", "gruneisen_parameter": null, "slope_cm-1_per_GPa": null, "kinetic_energy_and_motion": "Ir 75%, Sc 25%"}, {"frequency_cm-1": 61, "symmetry": "Eu", "allowed_in": "neither Raman nor infrared", "gruneisen_parameter": 1.5, "slope_cm-1_per_GPa": 0.8, "kinetic_energy_and_motion": "Sc 59%, Ir 41%"}, {"frequency_cm-1": 76, "symmetry": "T2u", "allowed_in": "neither Raman nor infrared", "gruneisen_parameter": 2.0, "slope_cm-1_per_GPa": 1.3, "kinetic_energy_and_motion": "Ir 95%"}, {"frequency_cm-1": 77, "symmetry": "A2u", "allowed_in": "neither Raman nor infrared", "gruneisen_parameter": 3.8, "slope_cm-1_per_GPa": 2.4, "kinetic_energy_and_motion": "Ir 92%"}, {"frequency_cm-1": 78, "symmetry": "T1g", "allowed_in": "neither Raman nor infrared", "gruneisen_parameter": 2.6, "slope_cm-1_per_GPa": 1.7, "kinetic_energy_and_motion": "Ir 95%"}, {"frequency_cm-1": 83, "symmetry": "Eg", "allowed_in": "Raman", "gruneisen_parameter": 3.6, "slope_cm-1_per_GPa": 2.4, "kinetic_energy_and_motion": "Ir 97%"}, {"frequency_cm-1": 87, "symmetry": "T2g", "allowed_in": "Raman", "gruneisen_parameter": 1.6, "slope_cm-1_per_GPa": 1.1, "kinetic_energy_and_motion": "Ir 98%"}, {"frequency_cm-1": 100, "symmetry": "A1g", "allowed_in": "Raman", "gruneisen_parameter": 3.0, "slope_cm-1_per_GPa": 2.5, "kinetic_energy_and_motion": "Ir 100%"}, {"frequency_cm-1": 108, "symmetry": "T2g", "allowed_in": "Raman", "gruneisen_parameter": 2.3, "slope_cm-1_per_GPa": 2.0, "kinetic_energy_and_motion": "Ir 98%"}, {"frequency_cm-1": 114, "symmetry": "T1u", "allowed_in": "infrared", "gruneisen_parameter": 1.7, "slope_cm-1_per_GPa": 1.6, "kinetic_energy_and_motion": "Sc 55%, Ir 45%"}, {"frequency_cm-1": 122, "symmetry": "Eu", "allowed_in": "neither Raman nor infrared", "gruneisen_parameter": 1.3, "slope_cm-1_per_GPa": 1.3, "kinetic_energy_and_motion": "Ir 57%, Sc 43%"}, {"frequency_cm-1": 129, "symmetry": "T1g", "allowed_in": "neither Raman nor infrared", "gruneisen_parameter": 0.6, "slope_cm-1_per_GPa": 0.6, "kinetic_energy_and_motion": "Sc 95%"}, {"frequency_cm-1": 147, "symmetry": "Eg", "allowed_in": "Raman", "gruneisen_parameter": 1.2, "slope_cm-1_per_GPa": 1.4, "kinetic_energy_and_motion": "Sc 97%"}, {"frequency_cm-1": 158, "symmetry": "T2u", "allowed_in": "neither Raman nor infrared", "gruneisen_parameter": 1.5, "slope_cm-1_per_GPa": 1.9, "kinetic_energy_and_motion": "Sc 100%"}, {"frequency_cm-1": 168, "symmetry": "T2g", "allowed_in": "Raman", "gruneisen_parameter": 1.4, "slope_cm-1_per_GPa": 2.0, "kinetic_energy_and_motion": "Sc 97%"}, {"frequency_cm-1": 189, "symmetry": "T1g", "allowed_in": "neither Raman nor infrared", "gruneisen_parameter": 1.86, "slope_cm-1_per_GPa": 2.9, "kinetic_energy_and_motion": "Sc 100%"}, {"frequency_cm-1": 195, "symmetry": "T1u", "allowed_in": "infrared", "gruneisen_parameter": 1.37, "slope_cm-1_per_GPa": 2.2, "kinetic_energy_and_motion": "Sc 99%"}, {"frequency_cm-1": 200, "symmetry": "A2u", "allowed_in": "neither Raman nor infrared", "gruneisen_parameter": 2.39, "slope_cm-1_per_GPa": 3.9, "kinetic_energy_and_motion": "Sc 94%"}, {"frequency_cm-1": 206, "symmetry": "T2g", "allowed_in": "Raman", "gruneisen_parameter": 1.79, "slope_cm-1_per_GPa": 3.0, "kinetic_energy_and_motion": "Sc 100%"}, {"frequency_cm-1": 222, "symmetry": "T1u", "allowed_in": "infrared", "gruneisen_parameter": 1.91, "slope_cm-1_per_GPa": 3.5, "kinetic_energy_and_motion": "Sc 97%"}, {"frequency_cm-1": 224, "symmetry": "A1g", "allowed_in": "Raman", "gruneisen_parameter": 1.85, "slope_cm-1_per_GPa": 3.4, "kinetic_energy_and_motion": "Sc 100%"}, {"frequency_cm-1": 233, "symmetry": "T2u", "allowed_in": "neither Raman nor infrared", "gruneisen_parameter": 0.98, "slope_cm-1_per_GPa": 1.9, "kinetic_energy_and_motion": "Sc 95%"}, {"frequency_cm-1": 236, "symmetry": "T1u", "allowed_in": "infrared", "gruneisen_parameter": 2.33, "slope_cm-1_per_GPa": 4.5, "kinetic_energy_and_motion": "Sc 93%"}, {"frequency_cm-1": 245, "symmetry": "Eu", "allowed_in": "neither Raman nor infrared", "gruneisen_parameter": 1.36, "slope_cm-1_per_GPa": 2.7, "kinetic_energy_and_motion": "Sc 98%"}, {"frequency_cm-1": 257, "symmetry": "T2g", "allowed_in": "Raman", "gruneisen_parameter": 1.76, "slope_cm-1_per_GPa": 3.7, "kinetic_energy_and_motion": "Sc 99%"}, {"frequency_cm-1": 264, "symmetry": "T2u", "allowed_in": "neither Raman nor infrared", "gruneisen_parameter": 1.41, "slope_cm-1_per_GPa": 3.0, "kinetic_energy_and_motion": "Sc 100%"}, {"frequency_cm-1": 269, "symmetry": "A2u", "allowed_in": "neither Raman nor infrared", "gruneisen_parameter": 2.14, "slope_cm-1_per_GPa": 4.7, "kinetic_energy_and_motion": "Sc 98%"}, {"frequency_cm-1": 292, "symmetry": "T1u", "allowed_in": "infrared", "gruneisen_parameter": 1.3, "slope_cm-1_per_GPa": 3.1, "kinetic_energy_and_motion": "Sc 100%"}], "bulk_modulus_GPa": 122}, "ground_state": {"method": "r²SCAN", "program": "dft", "energy_above_hull_meV_per_atom": 49, "magnetic_order": "none"}, "notes_on_the_results": {"notes": ["If it's really a metal, free electrons largely hide the infrared lines.", "A separate calculation of its harmonic spectrum, by frozen waves, found no imaginary mode at its own wavevectors.", "The remaining notes are on the crystal's structure and ground state.", "Another structure of this formula, one built by analogy in space group I4/mcm, lies 23 meV per atom below the crystal."]}, "run_times": {"this_property": ["r²SCAN relaxation in a fixed cell, 3 runs (24 atoms, 6×6×6 k-mesh): from 18 s (2 steps) to 21 s (3 steps) on 16 vCPUs (AMD EPYC), summing to 59 s.", "r²SCAN DFPT Γ-point phonons with their ground state, 3 runs (24 atoms, 6×6×6 k-mesh): 38 to 47 min each on 16 vCPUs (AMD EPYC), summing to 2.1 h.", "Together these used 33 vCPU-hours."]}}